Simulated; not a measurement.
{"formula": "Au7InAl2", "space_group": "I4/mmm", "property": "orbital make-up of the electronic states", "method": {"name": "r²SCAN, with Löwdin's projections of the states", "program": "our DFT code", "known_error": "In our tests on 61 crystals, our DFT code and VASP agreed within 0.05 eV on a centre and 1 point on a share nine times in ten, but another choice of orbitals often changes a share by 10 to 60% of itself, and typically moves a centre by 0.1 eV, or by 0.3 for an early metal's d and 0.7 for a metal's p."}, "notes": ["Our DFT code projects the states on free atoms' orbitals, made orthogonal by Löwdin's method, and our own script averages over energy, so counts and shares are approximate.", "A shell's centre is the mean energy of the middle 80% of its filled states, over all its element's atoms, and its marks are the means around their 10% and 90% points. Its count includes its share of the bonds, so a formally empty shell has one too.", "Energies are from the Fermi level, and states are counted down to −12 eV, or −17 for In 5s, In 5p and Al 3p. A shell may have gaps between its marks, so its centre is a mean and needn't be a level. Weight in a distant band can pull a mark far out, and the centre too.", "Densities of states are of both spins, and are converged to about 5%, except beside narrow peaks and in dips. Those at the Fermi level are averaged over about 0.1 eV, so beside a steep edge they take in its tail.", "The rest of the states lies in shells that aren't named, such as most elements' outer s, or in no orbital, as between the atoms. Most metals' empty p shells aren't projected on, so their neighbours' counts and shares take in part of that weight.", "These states are calculated without spin–orbit coupling, which would split Au 5d and In 5p."], "structure": {"cell": {"a": 4.341, "c": 19.502}, "sites": [["Au", "2a", 0, 0, 0], ["Au", "4d", 0, 0.5, 0.25], ["Au", "8g", 0, 0.5, 0.1018], ["In", "2b", 0, 0, 0.5], ["Al", "4e", 0, 0, 0.1744]], "relaxed_in": "r²SCAN", "starting_structure": "a calculated one from the Alexandria database"}, "values": {"filled_shells": {"Au 5d": {"electrons_per_atom": 9.7, "centre_eV": -4.95, "lower_mark_eV": -6.6, "upper_mark_eV": -3.3}, "In 5s": {"electrons_per_atom": 1.4, "centre_eV": -5.91, "lower_mark_eV": -8.9, "upper_mark_eV": -0.9}, "In 5p": {"electrons_per_atom": 2.3, "centre_eV": -4.16, "lower_mark_eV": -7.6, "upper_mark_eV": -0.6}, "Al 3p": {"electrons_per_atom": 2.5, "centre_eV": -4.21, "lower_mark_eV": -7.4, "upper_mark_eV": -0.6}}, "states_at_the_fermi_level_per_eV_per_atom": 0.25, "mean_states_per_eV_per_atom_in_ranges_from_the_fermi_level": {"−1.5 to 0 eV": 0.32, "−0.3 to 0 eV": 0.27, "0 to 0.3 eV": 0.27, "0 to 1.5 eV": 0.28}, "shares_at_the_fermi_level_percent": {"Al 3p": 26, "Au 5d": 20, "In 5p": 17, "In 5s": 5, "the rest": 32}, "states_at_the_fermi_level_per_eV_per_atom_of_its_element": {"Au 5d": 0.071, "In 5s": 0.12, "In 5p": 0.41, "Al 3p": 0.32}}, "ground_state": {"method": "r²SCAN", "program": "our DFT code", "energy_above_hull_meV_per_atom": 11, "magnetic_order": "none"}, "notes_on_the_results": {"notes": ["Within 1.5 eV of the Fermi level the density of states, per eV and atom and averaged over about 0.1 eV, is highest (0.35) at −1.15 eV. Within 1.5 eV of the Fermi level it is lowest (0.25) at the Fermi level."]}, "run_times": {"this_property": ["Our DFT code, r²SCAN single point with density of states (10 atoms, 9×9×9 k-mesh, 16×16×16 k-mesh for the density of states): 36 s on 16 vCPUs (AMD EPYC)."]}}